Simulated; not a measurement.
{"formula": "CrP2", "space_group": "C2/m", "property": "surface energy and work function", "of": {"face": "(0 0 1)", "termination": "P, with Cr at 0.67 Å beneath it as cut"}, "method": {"name": "r²SCAN on a slab", "program": "dft", "known_error": "In our r²SCAN tests, work functions were 0.2 eV too low on average and up to 0.7 (37 faces of 16 crystals), and five elements' mean surface energies within 21% of measurement; compounds' are untested."}, "notes": ["The slab has no spin, so any moment that Cr would take up at the face is left out.", "The surface stress is rough: in our test on one face of a metal, it went from 0.8 to 1.9 N/m with the mesh and the thickness.", "The cut breaks 32.7 Cr–P (2.45 Å) and 8.2 Cr–Cr (2.76 Å) bonds per nm², besides 24.5 P–P (2.59 to 2.60 Å) contacts, for the two new faces together.", "The slab is bare and stoichiometric. A learned potential (PET-OMat) chose its cut and starting positions, from which r²SCAN relaxed it. A reconstruction may have been missed, and no other thickness was tried.", "The remaining notes are on the crystal's structure and ground state.", "The measured crystal that matches it was made under high pressure, and may be only metastable at normal pressure.", "A real form can lie above another if it is made at high pressure or temperature. DFT can also misrank two forms, as r²SCAN puts rutile above anatase, and hcp Co above bcc.", "r²SCAN puts the magnetic metals Cr, Fe and Co too low in energy beside many of their compounds, so one that has been made can seem unstable, most of all where that element is among its competing phases."], "caution": "The crystal's structure or ground state is in some doubt; see the notes after the results.", "structure": {"cell": {"a": 8.132, "b": 3.008, "c": 7.054, "beta": 119.44}, "sites": [["Cr", "4i", 0.1578, 0, 0.2047], ["P", "4i", 0.1447, 0, 0.5289], ["P", "4i", 0.3985, 0, 0.0963]], "relaxed_in": "r²SCAN", "starting_structure": "a measured one from the Crystallography Open Database", "slab": {"atoms": 18, "thickness_A": 18.4, "surface_cell": {"a": 3.01, "b": 4.34, "gamma": 110.3}}}, "values": {"surface_energy_J_per_m2": 1.58, "work_function_eV": 5.27, "tensile_surface_stress_averaged_over_directions_N_per_m": 2.3, "outer_atoms_move_out_from_slab_middle_A": {"P": -0.14}}, "ground_state": {"method": "r²SCAN", "program": "dft", "energy_above_hull_meV_per_atom": 79, "magnetic_order": "none"}, "notes_on_the_results": {"notes": ["Another cut of this face gives 1.7 J/m².", "The remaining notes are on the crystal's structure and ground state.", "Another structure of this formula, one built by analogy with a form of CrSb₂, in space group Pnnm, lies 68 meV per atom below the crystal."]}, "run_times": {"this_property": ["The learned potential PET-OMat, first guess at the structure, which DFT may not use (6 atoms): 10 s on 4 vCPUs (AMD EPYC).", "The learned potential PET-OMat, screening and relaxations of candidate slabs, 3 runs (at most 112 atoms): from 40 s (1 face) to 2.5 min (13 faces) on 16 vCPUs (AMD EPYC), summing to 3.9 min.", "r²SCAN relaxation in a fixed cell, 4 runs (cell with vacuum): from 21 s (18 atoms, 144 k-points, 6 steps) to 27 s (24 atoms, 72 k-points, 5 steps) on 16 vCPUs (AMD EPYC), summing to 92 s.", "r²SCAN single point, 7 runs: from 14 s (6 atoms, 2,736 k-points) to 30 s (24 atoms, 162 k-points, cell with vacuum) on 16 vCPUs (AMD EPYC), summing to 2.4 min.", "Together these used 2.1 vCPU-hours.", "These runs were for 4 cuts of its faces together."]}}